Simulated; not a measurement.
{"formula": "MgGeP2", "space_group": "I-42d", "property": "barrier to an ion's migration", "of": {"ion": "Mg", "charge": 2, "mechanism": "interstitial", "path": "the easiest"}, "method": {"name": "HSE06 in a supercell, on paths from nudged elastic bands in the learned potential PET-MAD", "program": "The DFT code, with UPET 0.3.1 and ASE 3.30 for the paths", "known_error": "In our tests on 21 barriers of charged defects in insulators, nearly all of them vacancies, HSE06 missed the measured one by 0.16 eV on average and was too low in 17, where r²SCAN missed by 0.13 eV."}, "notes": ["The barrier is the least energy, above the lowest form of one isolated interstitial, at which the hops that were found join into an endless path. The energy to make the interstitial, its binding to other defects, and zero-point motion are left out.", "The supercell has 64 atoms and repeats every 11.5 Å, with the crystal's lattice held. The interstitial is made by adding Mg²⁺, against a uniform background charge, so no polaron goes with it. The lattice is r²SCAN's, and HSE06's own could give another barrier. The potential has no notion of charge, so its own energies may be those of another charge.", "The potential's own figures, the hops' lengths and the size corrections come from structures that the learned potential PET-MAD relaxed and DFT didn't. The potential was trained on r²SCAN, and has no notion of charge.", "Each energy has its own size correction, for the strain between the defect and its periodic copies, which the potential finds in a cell of 320 atoms.", "HSE06 samples the supercell's whole zone with one special k-point.", "The search follows a limited number of forms and hops, and can miss a lower path.", "Fixed settings of the search for hops, unless a run says otherwise: BFGS relaxes the defect's forms to 0.015 eV/Å or for 150 steps, whichever comes first. Each hop is first relaxed halfway along, in up to 5 of the roomiest ways past the atoms in between. Only hops that may bear on a barrier, and a few more, get a band, by one of those ways. Another way gets one only if its middle lies below that band's top, so a lower way can be missed. A band starts with 5 to 9 images between its ends, and has springs of 1 eV/Å² and the improved tangent. FIRE moves it to 0.3 eV/Å or for 25 steps, and then, with its top image climbing and looser limits for the others, to 0.04 eV/Å or for 80 steps. A band that passes a resting place is split there. A top image that hasn't settled is then moved on its own, by BFGS. A hop is given up if its ends relax to other places, if over 0.12 eV/Å is left on its top image, or if an atom jumps over 2.2 Å between images. In a larger cell BFGS relaxes each form and saddle to 0.01 eV/Å or for 110 steps, with a saddle kept from moving along its band. Any band still running 120 minutes into the search is stopped, and so is any relaxation at 180 minutes.", "Fixed settings of DFT's correction of a hop: it takes up to 10 quasi-Newton steps, which start from the potential's force constants and move no atom over 0.2 Å. They end once the next is predicted to change the energy by under 0.02 eV, or 0.06 after the last that is allowed, and that change is added. A saddle whose first forces reach 0.15 eV/Å (rms) is also tested by a step off it, if any step is left. HSE06 takes its own such steps after the semilocal functional's, from that one's geometry and force constants wherever it has settled the cell.", "The remaining notes are on the crystal's structure and ground state.", "The gap in r²SCAN is typically 20 to 30% too narrow, by our tests."], "values": {"barrier_eV": 0.5, "path_crosses_the_crystal": "in all three directions", "hops_calculated_in_DFT": [{"between": "form B and form C", "length_Å": 1.41, "saddle_above_the_lowest_form_eV": 0.44}, {"between": "form B and form C", "atoms_move_by_Å": [1.81, 1.04], "saddle_above_the_lowest_form_eV": 0.5}, {"between": "form A and form C", "atoms_move_in_step": false, "atoms_move_by_Å": [1.81, 1.72], "saddle_above_the_lowest_form_eV": 0.57}, {"between": "form A and form C", "atoms_move_by_Å": [1.95, 1.41], "saddle_above_the_lowest_form_eV": 0.58}], "energy_above_the_lowest_form_eV": {"form A": 0.0, "form C": 0.44}, "neighbours_of_the_ion_that_moves_farthest": {"at_the_limiting_saddle": "3 P at 2.41 to 2.63 Å and 2 Ge at 3.12 to 3.52 Å", "nearest_other_atom_there": "Mg at 2.81 Å", "nearest_P_there_had_they_not_moved": "2.18 to 2.68 Å", "nearest_P_when_it_is_on_its_lattice_site": "4 at 2.54 Å"}, "size_correction_in_the_barrier_eV": 0.01, "by_the_learned_potential_alone": {"barrier_eV": 0.5, "energies_along_the_limiting_hop_without_size_correction_eV": [0.28, 0.34, 0.44, 0.49, 0.47, 0.45, 0.43], "limiting_hop_bows_by_Å": 0.2}}, "structure": {"cell": {"a": 5.765, "c": 10.616}, "sites": [["Mg", "4a", 0, 0, 0], ["Ge", "4b", 0, 0, 0.5], ["P", "8d", 0.2804, 0.25, 0.125]], "relaxed_in": "r²SCAN", "starting_structure": "a calculated one from the Materials Project"}, "ground_state": {"method": "r²SCAN", "program": "dft", "energy_above_hull_meV_per_atom": 4, "magnetic_order": "none"}, "notes_on_the_results": {"notes": ["As the potential relaxes it, without DFT, the interstitial can rest in several forms. Form A is at (0.50, 0.00, 0.51), with 4 P at 2.46 Å and 3 Ge at 2.97 Å. Form B, which is 0.28 eV higher, is at (0.25, 0.28, 0.38), with 6 P at 2.64 to 2.88 Å and 2 Ge at 2.72 Å. Form C, which is 0.44 eV higher, is a pair of Mg atoms 2.88 Å apart, in place of one on a site of Mg.", "For the lowest interstitial and 1 of the other saddles, DFT's energy is that of a structure which the potential relaxed and DFT didn't, since DFT's forces on it were already small.", "For comparison, r²SCAN by the DFT code puts the limiting saddle 0.52 eV above the same form of the interstitial, with the same correction for the cell's size, where HSE06 has 0.50. r²SCAN's forces were already small for the interstitial and the saddle, which it left as the potential had relaxed them.", "On the interstitial as the potential had relaxed it, HSE06 found forces of 0.06 eV/Å (rms), for which the change from relaxing, under 0.02 eV, was only estimated. On the saddle as the potential had relaxed it, HSE06 found forces of 0.07 eV/Å (rms), and took 1 step, which moved atoms by up to 0.06 Å.", "Of 13 candidate hops, the potential has a finished band for 5. With no correction for the cell's size, it has the limiting hop's top at 0.49 eV. The lowest hop that this calculation left to the potential is one from form A to form B, of 2.26 Å, with its top at 0.82 eV. Those with no finished band include one from form A to form C, in which 2 atoms move, by 2.41 and 1.41 Å, whose roughly relaxed middle lies at 0.61 eV.", "In the supercell the potential has 0.49 eV for the saddle that limits its own easiest path, and on the same structures, with no atom moved, a second potential, PET-OMat, has 0.37 eV."]}, "run_times": {"this_property": ["HSE06 single point, 11 runs: from 13 s (8 atoms, 32 k-points) to 71 s (65 atoms, 1 k-point, charged cell) on 16 vCPUs (AMD EPYC), summing to 10 min.", "r²SCAN single point, 7 runs: from 4 s (8 atoms, 32 k-points) to 29 s (65 atoms, 1 k-point, charged cell) on 4 vCPUs (AMD EPYC), summing to 2.8 min.", "The learned potential PET-MAD, relaxations and nudged elastic bands for an interstitial's hops, then single points of the smaller cell in PET-OMat (65 atoms, at least 5 paths, minima and saddles relaxed again with 321 atoms): 9.3 min on 16 vCPUs (AMD EPYC).", "The learned potential PET-MAD, finite-difference Hessian to precondition DFT's steps, 6 runs (65 atoms): 42 to 45 s each on 4 vCPUs (Intel Xeon), summing to 4.4 min.", "Together these used 5.7 vCPU-hours."]}}